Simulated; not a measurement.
{"formula": "PdAg6Au5", "space_group": "Immm", "property": "optical response and colour of a metal", "method": {"name": "r²SCAN", "program": "dft", "known_error": "In our tests on 21 metals, its reflectance near 633 nm missed the measured one by 4 percentage points in the median, but by 19 to 28 in copper, TiN and AuAl₂, and in an earlier test by 38 in VN."}, "notes": ["The spectrum is that of independent particles, without local fields or spin–orbit coupling. The free electrons' damping isn't calculated, but taken as 0.1 eV. The transitions between bands are smeared by 0.1 eV, and their lifetimes, which would smooth peaks and dips, are left out.", "A reflectance is a flat surface's at normal incidence, and the colour is that of its mirror reflection in daylight. They and ε are means over polarisations. The film is free-standing and has that mean ε, and the sunlight is AM1.5G. The sphere is far smaller than the wavelength, and a value for a range is a mean over photon energy.", "r²SCAN puts the filled d bands of Ag and Au too high, so any transitions from them begin too low, in a true metal by some tenths of an eV.", "The lowest plasmon is taken as the first energy at which ε₁ rises through zero with an ε₂ under 2, or under 5 if that zero is sharp."], "values": {"unscreened_plasma_energy_of_free_electrons_eV": 7.19, "least_unscreened_plasma_energy_over_polarisations_eV": 7.06, "polarisation_of_plasmon_and_onset": "none, as they are those of the mean ε", "lowest_plasmon_eV": null, "interband_onset_eV": null, "reflectance_percent": {"450 nm": 48, "550 nm": 68, "633 nm": 78, "650 nm": 80}, "permittivity_at_633_nm": {"ε1": -12, "ε2": 6.5}, "interband_ε2": {"0.5 eV": 56, "0.75 eV": 44, "1 eV": 19, "1.25 eV": 9.3, "1.5 eV": 5.6, "2 eV": 5.8, "3 eV": 6.8, "5 eV": 4.6}, "plasmonic_quality_−ε1/ε2_at_633_nm": 1.9, "colour_CIELAB": {"L*": 86, "a*": 1, "b*": 18, "C*": 18}, "sunlight_absorbed_by_an_opaque_piece_percent": 22, "daylight_through_a_10_nm_film_percent": 46, "width_of_hyperbolic_range_eV": 0.0, "absorption_of_a_small_sphere_in_water_um2_per_um3": {"400 to 700 nm": 32, "700 to 1350 nm": 1.8}, "mean_interband_ε2_from_800_to_2500_nm": 25}, "structure": {"cell": {"a": 4.061, "b": 8.308, "c": 12.166}, "sites": [["Pd", "2a", 0, 0, 0], ["Ag", "4h", 0, 0.2533, 0.5], ["Ag", "8l", 0, 0.2481, 0.1657], ["Au", "2d", 0.5, 0, 0.5], ["Au", "4i", 0, 0, 0.3333], ["Au", "4j", 0.5, 0, 0.1647]], "relaxed_in": "r²SCAN", "starting_structure": "a calculated one from the Alexandria database"}, "ground_state": {"method": "r²SCAN", "program": "dft", "energy_above_hull_meV_per_atom": 0, "magnetic_order": "none"}, "notes_on_the_results": {"notes": ["The free electrons' plasma energy is 7.19 eV (7.1 along a, 7.1 along b and 7.4 along c). The mean ε₁ first rises through zero at 6.26 eV, but with an ε₂ of 3.1 that is too damped to count as a plasmon. With such a loss a zero counts only if its width is under a fifth of its energy, and this one's width is more than that energy. The mean ε has no plasmon up to 24 eV.", "Up to 8 eV, the mean ε₂ of the transitions between bands has a local peak of 7.3 at 3.2 eV. It is already over 1 at 0.3 eV, the lowest energy that is looked at, so no onset is given.", "At 633 nm, depending on the polarisation, it reflects 81% along a, 75% along b and 79% along c, a contrast of 6 points.", "The absorption of a small sphere of it in water has no strong, clear peak between 0.5 and 5 eV, but rises to 86 μm² per μm³ by 5 eV. The sphere's plasmon needs ε₁ near −3.5 and a small ε₂.", "From 6.12 eV to 6.32 eV, ε₁ is negative for one polarisation and positive for another. But to count as hyperbolic it has to be larger in size than ε₂ in both, and no such range is 0.05 eV wide. Within that stretch it comes nearest at 6.23 eV, where ε is −0.08 + 3.1i along a, 0.12 + 3.3i along b and −0.11 + 3.1i along c."]}, "run_times": {"this_property": ["r²SCAN single point with independent-particle optics (12 atoms, 288 k-points, 72-point k-mesh for the optics, 182 bands, k·p interpolation between the k-points): 3.0 min on 4 vCPUs (AMD EPYC)."]}}